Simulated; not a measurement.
{"formula": "BaMgAg2Au", "space_group": "Imm2", "property": "optical response and colour of a metal", "method": {"name": "r²SCAN", "program": "dft", "known_error": "In our tests on 21 metals, its reflectance near 633 nm missed the measured one by 4 percentage points in the median, but by 19 to 28 in copper, TiN and AuAl₂, and in an earlier test by 38 in VN."}, "notes": ["The spectrum is that of independent particles, without local fields or spin–orbit coupling. The free electrons' damping isn't calculated, but taken as 0.1 eV. The transitions between bands are smeared by 0.1 eV, and their lifetimes, which would smooth peaks and dips, are left out.", "A reflectance is a flat surface's at normal incidence, and the colour is that of its mirror reflection in daylight. They and ε are means over polarisations. The film is free-standing and has that mean ε, and the sunlight is AM1.5G. The sphere is far smaller than the wavelength, and a value for a range is a mean over photon energy.", "r²SCAN puts the filled d bands of Ag and Au too high, so any transitions from them begin too low, in a true metal by some tenths of an eV.", "The lowest plasmon is taken as the first energy at which ε₁ rises through zero with an ε₂ under 2, or under 5 if that zero is sharp. The strongest peak of energy loss can lie far higher."], "structure": {"cell": {"a": 4.366, "b": 4.507, "c": 12.651}, "sites": [["Ba", "2a", 0, 0, 0], ["Mg", "2b", 0, 0.5, 0.2428], ["Ag", "2a", 0, 0, 0.3824], ["Ag", "2b", 0, 0.5, 0.7445], ["Au", "2a", 0, 0, 0.6061]], "relaxed_in": "r²SCAN", "starting_structure": "a calculated one from the Alexandria database"}, "values": {"unscreened_plasma_energy_of_free_electrons_eV": 4.6, "least_unscreened_plasma_energy_over_polarisations_eV": 4.41, "polarisation_of_plasmon_and_onset": "none, as they are those of the mean ε", "lowest_plasmon_eV": 7.73, "interband_onset_eV": null, "reflectance_percent": {"450 nm": 58, "550 nm": 67, "633 nm": 68, "650 nm": 69}, "permittivity_at_633_nm": {"ε1": -10, "ε2": 9.8}, "interband_ε2": {"0.5 eV": 51, "0.75 eV": 56, "1 eV": 47, "1.25 eV": 26, "1.5 eV": 15, "2 eV": 9.4, "3 eV": 4.9, "5 eV": 4.4}, "plasmonic_quality_−ε1/ε2_at_633_nm": 1.0, "colour_CIELAB": {"L*": 86, "a*": -3, "b*": 6, "C*": 7}, "sunlight_absorbed_by_an_opaque_piece_percent": 29, "daylight_through_a_10_nm_film_percent": 40, "width_of_hyperbolic_range_eV": 0.0, "absorption_of_a_small_sphere_in_water_um2_per_um3": {"400 to 700 nm": 36, "700 to 1350 nm": 4.2}, "mean_interband_ε2_from_800_to_2500_nm": 40}, "ground_state": {"method": "r²SCAN", "program": "dft", "energy_above_hull_meV_per_atom": 61, "magnetic_order": "none"}, "notes_on_the_results": {"notes": ["The free electrons' plasma energy is 4.60 eV (4.4 along a, 4.5 along b and 4.8 along c). The mean ε₁ first rises through zero at 4.19 eV, but with an ε₂ of 3.3 that is too damped to count as a plasmon. With such a loss a zero counts only if its width is under a fifth of its energy, and this one's width is 1.92 eV. The lowest zero that is sharp, or has little loss, is the plasmon at 7.73 eV. By axis, the lowest plasmons are: 7.66 eV (a zero at 4.10 eV is too damped) along a, 7.76 eV (a zero at 4.70 eV is too damped) along b and 7.83 eV (a zero at 4.08 eV is too damped) along c.", "Up to 8 eV, the mean ε₂ of the transitions between bands has a local peak of 4.4 at 5.5 eV. It is already over 1 at 0.3 eV, the lowest energy that is looked at, so no onset is given. A clear window, in which it stays under 1 just above the plasmon, is looked for only where the plasmon lies under 5 eV.", "At 633 nm, by axis, ε is −8.5 + 11i along a, −7.4 + 11i along b and −15 + 8.0i along c. Depending on the polarisation, it reflects 64% along a, 61% along b and 80% along c, a contrast of 18 points by the unrounded values.", "Between 0.5 and 5 eV, a small sphere of it in water absorbs with its most prominent peak at 3.52 eV, where its cross-section for each volume is 101 μm² per μm³ and ε is −3.0 + 2.8i for the polarisation that absorbs most. The sphere's plasmon needs ε₁ near −3.5 and a small ε₂.", "From 4.08 eV to 4.69 eV, ε₁ is negative for one polarisation and positive for another, and that is the widest of several such stretches. But to count as hyperbolic it has to be larger in size than ε₂ in both, and no such range is 0.05 eV wide. Within that stretch it comes nearest at 4.18 eV, where ε is 0.47 + 2.5i along a, −0.74 + 3.9i along b and 0.13 + 3.5i along c."]}, "run_times": {"this_property": ["r²SCAN single point with independent-particle optics (5 atoms, 480 k-points, 240-point k-mesh for the optics, 82 bands, k·p interpolation between the k-points): 54 s on 4 vCPUs (AMD EPYC)."]}}